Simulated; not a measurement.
{"series": "Core levels of the products of the adsorption of fluorinating gases on bare Co(0001)", "what_changes": "the gas", "about": "These values are gathered from the members' own records, and the series may have further members that aren't given here. A pair of members is compared in the methods that have both. The methods disagree on it if two put it in opposite orders, each by more than any stated margin, and it's otherwise too close to tell if one is within that margin. Signs are counted likewise. A percentage is null where the mean size is within the margin. Agreement between methods doesn't show that they're right.", "quantities": [{"quantity": "F 1s binding energy from the Fermi level, in eV", "methods_and_checks": ["Plane-wave PAW DFT in VASP 6.6.1, as the difference of total energies with and without a core hole, corrected on a surface for the hole's periodic images. Each functional takes the same structure, which r²SCAN+rVV10 in our DFT code relaxed, mostly from a learned potential's proposal. Each element's binding energies are tied to one measured line, so the functionals' agreement on their size shows little, and it's their changes between members that test them. The runs have a frozen core, and on our test molecules r²SCAN's 2p shifts of Al, Si, P and S were on average 6 to 7% larger than all-electron PySCF's, by up to 0.6 eV, and some metals' were off by as large a share or more. A small shift whose initial- and final-state parts nearly cancel can be off by a larger one. A member with unlike atoms of an element gives the sort that its note names. Unless the quantity names an element, that atom can be of another element from one member to the next, as the one that binds comes first. Outside metals each face has its own zero, its vacuum level, so a change of binding energy between faces includes that of their potentials, and spectra wouldn't show it as it stands. Members can differ in their site and coverage, and their own records have the known errors."], "members": [{"member": "F2", "note": "1s of F, bonded to 3 Co of the surface; its sort is unchecked against measurements", "r²SCAN": 683.75, "RPBE": 683.76, "PBEsol": 683.86}, {"member": "NF3", "note": "1s of F, bonded to 3 Co of the surface; its sort is unchecked against measurements", "r²SCAN": 683.78, "RPBE": 683.72, "PBEsol": 683.82}, {"member": "SF4", "note": "1s of F, bonded to 3 Co of the surface; its sort is unchecked against measurements", "r²SCAN": 683.76, "RPBE": 683.75, "PBEsol": 683.84}, {"member": "SF6", "note": "1s of F, bonded to 3 Co of the surface; its sort is unchecked against measurements", "r²SCAN": 683.84, "RPBE": 683.77, "PBEsol": 683.87}, {"member": "ClF3", "note": "1s of F, bonded to 3 Co of the surface; its sort is unchecked against measurements", "r²SCAN": 683.72, "RPBE": 683.73, "PBEsol": 683.84}, {"member": "XeF2", "note": "1s of F, bonded to 3 Co of the surface; its sort is unchecked against measurements", "r²SCAN": 683.78, "RPBE": 683.76, "PBEsol": 683.86}], "agreement": {"margin": 0.1, "all methods": {"on_each_member's_sign": {"agree": 6, "disagree": 0}, "on_each_pair's_order": {"agree": 0, "disagree": 0, "too_close_to_tell": 15}}, "RPBE against r²SCAN": {"on_each_member's_sign": {"agree": 6, "disagree": 0}, "on_each_pair's_order": {"agree": 0, "disagree": 0, "too_close_to_tell": 15}, "mean_difference": -0.0233, "mean_absolute_difference_as_percent_of_the_mean_size": 0.0, "mean_absolute_difference_in_changes_between_members_as_percent_of_their_mean_size": null}, "PBEsol against r²SCAN": {"on_each_member's_sign": {"agree": 6, "disagree": 0}, "on_each_pair's_order": {"agree": 0, "disagree": 0, "too_close_to_tell": 15}, "mean_difference": 0.0767, "mean_absolute_difference_as_percent_of_the_mean_size": 0.0, "mean_absolute_difference_in_changes_between_members_as_percent_of_their_mean_size": null}}}, {"quantity": "shift of the named atom's line from the free molecule's, in eV", "methods_and_checks": ["Plane-wave PAW DFT in VASP 6.6.1, as the difference of total energies with and without a core hole, corrected on a surface for the hole's periodic images. Each functional takes the same structure, which r²SCAN+rVV10 in our DFT code relaxed, mostly from a learned potential's proposal. Each element's binding energies are tied to one measured line, so the functionals' agreement on their size shows little, and it's their changes between members that test them. The runs have a frozen core, and on our test molecules r²SCAN's 2p shifts of Al, Si, P and S were on average 6 to 7% larger than all-electron PySCF's, by up to 0.6 eV, and some metals' were off by as large a share or more. A small shift whose initial- and final-state parts nearly cancel can be off by a larger one. A member with unlike atoms of an element gives the sort that its note names. Unless the quantity names an element, that atom can be of another element from one member to the next, as the one that binds comes first. Outside metals each face has its own zero, its vacuum level, so a change of binding energy between faces includes that of their potentials, and spectra wouldn't show it as it stands. Members can differ in their site and coverage, and their own records have the known errors."], "members": [{"member": "F2", "note": "1s of F, bonded to 3 Co of the surface; counted from free F2's F bonded to F; its sort is unchecked against measurements", "r²SCAN": -7.99, "RPBE": -8.13, "PBEsol": -7.88}, {"member": "NF3", "note": "1s of F, bonded to 3 Co of the surface; counted from free NF3's F bonded to N; its sort is unchecked against measurements", "r²SCAN": -6.0, "RPBE": -6.09, "PBEsol": -5.85}, {"member": "SF4", "note": "2p3/2 of S in F2S, bonded to 2 F, and to 3 Co of the surface; counted from free SF4's S bonded to 4 F; its sort is unchecked against measurements", "r²SCAN": -7.83, "RPBE": -7.63, "PBEsol": -7.31}, {"member": "SF6", "note": "1s of F, bonded to 3 Co of the surface; counted from free SF6's F bonded to S; its sort is unchecked against measurements", "r²SCAN": -6.02, "RPBE": -6.04, "PBEsol": -5.82}, {"member": "ClF3", "note": "2p3/2 of Cl, bonded to 3 Co of the surface; counted from free ClF3's Cl bonded to 3 F; its sort is unchecked against measurements", "r²SCAN": -9.24, "RPBE": -9.09, "PBEsol": -8.84}, {"member": "XeF2", "note": "1s of F, bonded to 3 Co of the surface; counted from free XeF2's F bonded to Xe; its sort is unchecked against measurements", "r²SCAN": -2.55, "RPBE": -2.73, "PBEsol": -2.5}], "agreement": {"margin": 0.1, "all methods": {"on_each_member's_sign": {"agree": 6, "disagree": 0}, "on_each_pair's_order": {"agree": 14, "disagree": 0, "too_close_to_tell": 1}}, "RPBE against r²SCAN": {"on_each_member's_sign": {"agree": 6, "disagree": 0}, "on_each_pair's_order": {"agree": 14, "disagree": 0, "too_close_to_tell": 1}, "mean_difference": -0.0133, "mean_absolute_difference_as_percent_of_the_mean_size": 2.0, "mean_absolute_difference_in_changes_between_members_as_percent_of_their_mean_size": 6.9}, "PBEsol against r²SCAN": {"on_each_member's_sign": {"agree": 6, "disagree": 0}, "on_each_pair's_order": {"agree": 14, "disagree": 0, "too_close_to_tell": 1}, "mean_difference": 0.238, "mean_absolute_difference_as_percent_of_the_mean_size": 3.6, "mean_absolute_difference_in_changes_between_members_as_percent_of_their_mean_size": 7.9}}}, {"quantity": "shift from the substrate's own line, of a surface atom that the species has changed, in eV", "methods_and_checks": ["Plane-wave PAW DFT in VASP 6.6.1, as the difference of total energies with and without a core hole, corrected on a surface for the hole's periodic images. Each functional takes the same structure, which r²SCAN+rVV10 in our DFT code relaxed, mostly from a learned potential's proposal. Each element's binding energies are tied to one measured line, so the functionals' agreement on their size shows little, and it's their changes between members that test them. The runs have a frozen core, and on our test molecules r²SCAN's 2p shifts of Al, Si, P and S were on average 6 to 7% larger than all-electron PySCF's, by up to 0.6 eV, and some metals' were off by as large a share or more. A small shift whose initial- and final-state parts nearly cancel can be off by a larger one. A member with unlike atoms of an element gives the sort that its note names. Unless the quantity names an element, that atom can be of another element from one member to the next, as the one that binds comes first. Outside metals each face has its own zero, its vacuum level, so a change of binding energy between faces includes that of their potentials, and spectra wouldn't show it as it stands. Members can differ in their site and coverage, and their own records have the known errors."], "members": [{"member": "F2", "note": "2p3/2 of surface Co bonded to 9 Co, and to F of the species; its own record has a doubt; its sort is unchecked against measurements", "r²SCAN": -0.11, "RPBE": -0.19, "PBEsol": -0.2}, {"member": "NF3", "note": "2p3/2 of surface Co bonded to 9 Co, and to N of the species; its own record has a doubt; its sort is unchecked against measurements", "r²SCAN": 0.18, "RPBE": 0.18, "PBEsol": 0.17}, {"member": "SF4", "note": "2p3/2 of surface Co bonded to 9 Co, and to F of the species; its own record has a doubt; its sort is unchecked against measurements", "r²SCAN": -0.05, "RPBE": -0.15, "PBEsol": -0.17}, {"member": "SF6", "note": "2p3/2 of surface Co bonded to 9 Co, and to F of the species; its own record has a doubt; its sort is unchecked against measurements", "r²SCAN": -0.12, "RPBE": -0.2, "PBEsol": -0.21}, {"member": "ClF3", "note": "2p3/2 of surface Co bonded to 9 Co, and to F of the species; its own record has a doubt; its sort is unchecked against measurements", "r²SCAN": -0.08, "RPBE": -0.16, "PBEsol": -0.17}, {"member": "XeF2", "note": "2p3/2 of surface Co bonded to 9 Co, and to F of the species; its own record has a doubt; its sort is unchecked against measurements", "r²SCAN": -0.11, "RPBE": -0.19, "PBEsol": -0.2}], "agreement": {"margin": 0.1, "all methods": {"on_each_member's_sign": {"agree": 4, "disagree": 0, "too_close_to_tell": 2}, "on_each_pair's_order": {"agree": 5, "disagree": 0, "too_close_to_tell": 10}}, "RPBE against r²SCAN": {"on_each_member's_sign": {"agree": 4, "disagree": 0, "too_close_to_tell": 2}, "on_each_pair's_order": {"agree": 5, "disagree": 0, "too_close_to_tell": 10}, "mean_difference": -0.07, "mean_absolute_difference_as_percent_of_the_mean_size": 64.6, "mean_absolute_difference_in_changes_between_members_as_percent_of_their_mean_size": 29.2}, "PBEsol against r²SCAN": {"on_each_member's_sign": {"agree": 4, "disagree": 0, "too_close_to_tell": 2}, "on_each_pair's_order": {"agree": 5, "disagree": 0, "too_close_to_tell": 10}, "mean_difference": -0.0817, "mean_absolute_difference_as_percent_of_the_mean_size": 75.4, "mean_absolute_difference_in_changes_between_members_as_percent_of_their_mean_size": 32.2}}}, {"quantity": "S 2p3/2 binding energy from the Fermi level, in eV", "methods_and_checks": ["Plane-wave PAW DFT in VASP 6.6.1, as the difference of total energies with and without a core hole, corrected on a surface for the hole's periodic images. Each functional takes the same structure, which r²SCAN+rVV10 in our DFT code relaxed, mostly from a learned potential's proposal. Each element's binding energies are tied to one measured line, so the functionals' agreement on their size shows little, and it's their changes between members that test them. The runs have a frozen core, and on our test molecules r²SCAN's 2p shifts of Al, Si, P and S were on average 6 to 7% larger than all-electron PySCF's, by up to 0.6 eV, and some metals' were off by as large a share or more. A small shift whose initial- and final-state parts nearly cancel can be off by a larger one. A member with unlike atoms of an element gives the sort that its note names. Unless the quantity names an element, that atom can be of another element from one member to the next, as the one that binds comes first. Outside metals each face has its own zero, its vacuum level, so a change of binding energy between faces includes that of their potentials, and spectra wouldn't show it as it stands. Members can differ in their site and coverage, and their own records have the known errors."], "members": [{"member": "SF4", "note": "2p3/2 of S in F2S, bonded to 2 F, and to 3 Co of the surface; its sort is unchecked against measurements", "r²SCAN": 164.56, "RPBE": 164.58, "PBEsol": 164.64}, {"member": "SF6", "note": "2p3/2 of S in F4S, bonded to 4 F; its sort is unchecked against measurements", "r²SCAN": 168.06, "RPBE": 167.95, "PBEsol": 167.99}], "agreement": {"margin": 0.1, "all methods": {"on_each_member's_sign": {"agree": 2, "disagree": 0}, "on_each_pair's_order": {"agree": 1, "disagree": 0}}, "RPBE against r²SCAN": {"on_each_member's_sign": {"agree": 2, "disagree": 0}, "on_each_pair's_order": {"agree": 1, "disagree": 0}, "mean_difference": -0.045, "mean_absolute_difference_as_percent_of_the_mean_size": 0.0, "mean_absolute_difference_in_changes_between_members_as_percent_of_their_mean_size": 3.7}, "PBEsol against r²SCAN": {"on_each_member's_sign": {"agree": 2, "disagree": 0}, "on_each_pair's_order": {"agree": 1, "disagree": 0}, "mean_difference": 0.005, "mean_absolute_difference_as_percent_of_the_mean_size": 0.0, "mean_absolute_difference_in_changes_between_members_as_percent_of_their_mean_size": 4.3}}}]}